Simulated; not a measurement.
{"formula": "K3Au3Sb2", "space_group": "R-3m", "property": "band gap under pressure", "method": {"name": "r²SCAN+rVV10, from cells of slightly less and more volume with the shape and atoms relaxed, at 0 K", "program": "dft", "known_error": "In our tests of r²SCAN on nine mostly stiff crystals without moments, the gap's dE/d ln V was on average 1.0 eV from the measured one and its dE/dP 7 meV per GPa, though a soft crystal's error per GPa can be many times that."}, "notes": ["The slopes leave out spin–orbit coupling, which can change them.", "The remaining notes are on the crystal's structure and ground state.", "Without spin–orbit coupling, a narrow gap in r²SCAN+rVV10 of a compound of Sb, Te, Hg or Tl can be too wide as well as too narrow.", "With spin–orbit coupling a gap in r²SCAN+rVV10 is usually too narrow, so it needn't be nearer the real one than the gap without."], "caution": "Some of these results are doubtful; see the notes after them.", "structure": {"cell": {"a": 6.154, "c": 21.542}, "sites": [["K", "3a", 0, 0, 0], ["K", "6c", 0, 0, 0.4204], ["Au", "9d", 0.5, 0, 0.5], ["Sb", "6c", 0, 0, 0.2599]], "relaxed_in": "r²SCAN+rVV10", "starting_structure": "a measured one from the Crystallography Open Database"}, "values": {"gap_slope_with_pressure_meV_per_GPa": null, "gap_slope_with_log_volume_eV": null, "least_direct_gap_slope_with_log_volume_eV": 4.67, "hydrostatic_bulk_modulus_GPa": 25.1}, "ground_state": {"method": "r²SCAN+rVV10", "program": "dft", "energy_above_hull_meV_per_atom": 0, "band_gap_eV": 1.12, "band_gap_with_spin_orbit_eV": 0.81, "magnetic_order": "none"}, "notes_on_the_results": {"notes": ["With 2% less and more volume (steps of 0.02 in ln V), and the shape and atoms relaxed, the pressure changes by +0.53 and −0.47 GPa, which is a bulk modulus of 25.1 GPa. Each 1% of volume changes a by 0.38% and c by 0.24%.", "The r²SCAN+rVV10 gap changes by −94 meV when squeezed and by +69 meV when stretched. Those make no single slope, as the top of the valence bands moves to another k-point when stretched. The squeezed side alone gives a dE/d ln V of 4.68 eV and the stretched side 3.46, and neither counts as a result.", "The least direct gap changes by −94 meV when squeezed and by +93 meV when stretched, so its dE/d ln V is 4.67 eV and its dE/dP is −186.2 meV per GPa."]}, "run_times": {"this_property": ["r²SCAN+rVV10 relaxation in a fixed cell, 5 runs (8 atoms, 196 k-points): from 7 s (2 steps) to 13 s (4 steps) on 16 vCPUs (AMD EPYC), summing to 48 s.", "r²SCAN+rVV10 single point with band energies, 3 runs (8 atoms, 50 k-points): from 11 s (bands at 26 k-points) to 11 s (bands at 27 k-points) on 4 vCPUs (AMD EPYC), summing to 33 s.", "Together these used 15 vCPU-minutes."]}}